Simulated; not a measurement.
{"formula": "Mg4Ag3In2", "space_group": "C2/m", "property": "plasma frequency and Fermi velocity", "method": {"name": "r²SCAN", "program": "The DFT code and BoltzTraP2 26.3.1", "known_error": "In our tests on 28 metals, its plasma frequencies missed the measured ones by 13% in the median and were mostly too high, most of all in the magnets Fe and FeSn, at 1.7 and 2.6 times the measured."}, "notes": ["BoltzTraP2 interpolated the bands from 15986 irreducible k-points. The sums over the Fermi surface are at 300 K, without spin–orbit coupling. The plasma frequency is Drude's, unscreened. All electrons are taken to have one mean free path λ, which isn't calculated. Correlations that make electrons heavier are left out."], "structure": {"cell": {"a": 9.465, "b": 4.38, "c": 8.934, "beta": 106.65}, "sites": [["Mg", "4i", 0.0209, 0, 0.3403], ["Mg", "4i", 0.3443, 0, 0.1113], ["Ag", "2a", 0, 0, 0], ["Ag", "4i", 0.3436, 0, 0.4442], ["In", "4i", 0.3148, 0, 0.7663]], "relaxed_in": "r²SCAN", "starting_structure": "a calculated one from the Alexandria database"}, "values": {"plasma_frequency_eV": 6.64, "rms_fermi_velocity_1e5_m_per_s": 10.5, "resistivity_times_mean_free_path_1e-16_ohm_m2": 12.3, "lowest_plasma_frequency_eV": 6.33, "highest_plasma_frequency_eV": 6.83, "resistivity_times_mean_free_path_along_best_axis_1e-16_ohm_m2": 11.5, "resistivity_times_mean_free_path_along_worst_axis_1e-16_ohm_m2": 13.3}, "ground_state": {"method": "r²SCAN", "program": "dft", "energy_above_hull_meV_per_atom": 43, "magnetic_order": "none"}, "notes_on_the_results": {"notes": ["The plasma frequency is 6.83 eV at 11° from [10−1], 6.74 along b and 6.33 at 7° from [101], with a root mean square of 6.64. On their own k-mesh, these sums have 0.30 states per eV and atom at the Fermi level.", "The resistivity times λ is 11.5 × 10⁻¹⁶ Ω m² at 7° from [10−1], 12.2 along b and 13.3 at 3° from [101], with a harmonic mean of 12.3.", "The remaining notes are on the crystal's structure and ground state.", "The crystal's relaxation began in space group P-1 with 9 atoms in the primitive cell, and ended within 0.03 Å of the higher symmetry of space group C2/m."]}, "run_times": {"this_property": ["r²SCAN single point with band energies, 22 runs (9 atoms, 288 k-points): from 12 s (bands at 626 k-points) to 35 s (bands at 1,599 k-points) on 16 vCPUs, summing to 9.5 min.", "BoltzTraP2, band interpolation and Boltzmann transport, 3 runs (9 atoms, 5 bands): from 15 s (626 irreducible k-points) to 22 s (1,784 irreducible k-points) on 4 vCPUs (AMD EPYC), summing to 53 s.", "BoltzTraP2, band interpolation and Boltzmann transport, 2 runs (9 atoms, 5 bands): 4.2 min (5,410 irreducible k-points) and 14 min (15,986 irreducible k-points) on 32 vCPUs.", "Together these used 12 vCPU-hours."]}}